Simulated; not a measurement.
{"formula": "ZrCoIrIn", "space_group": "F-43m", "property": "orbital make-up of the electronic states", "method": {"name": "r²SCAN, with Löwdin's projections of the states", "program": "our DFT code", "known_error": "In our tests on 61 crystals, our DFT code and VASP agreed within 0.05 eV on a centre and 1 point on a share nine times in ten, but another choice of orbitals often changes a share by 10 to 60% of itself, and typically moves a centre by 0.1 eV, or by 0.3 for an early metal's d and 0.7 for a metal's p."}, "notes": ["Our DFT code projects the states on free atoms' orbitals, made orthogonal by Löwdin's method, and our own script averages over energy, so counts and shares are approximate.", "A shell's centre is the mean energy of the middle 80% of its filled states, over all its element's atoms, and its marks are the means around their 10% and 90% points. Its count includes its share of the bonds, so a formally empty shell has one too.", "Energies are from the Fermi level, and states are counted down to −12 eV, or −17 for Zr 4d, In 5s and In 5p. A shell may have gaps between its marks, so its centre is a mean and needn't be a level. Weight in a distant band can pull a mark far out, and the centre too.", "Densities of states are of both spins, and are converged to about 5%, except beside narrow peaks and in dips. Those at the Fermi level are averaged over about 0.1 eV, so beside a steep edge they take in its tail.", "The rest of the states lies in shells that aren't named, such as most elements' outer s, or in no orbital, as between the atoms. Most metals' empty p shells aren't projected on, so their neighbours' counts and shares take in part of that weight.", "These states are calculated without spin–orbit coupling, which would split In 5p and Ir 5d.", "The remaining notes are on the crystal's structure and ground state.", "r²SCAN can give a metal moments that are too large, or that the real one lacks, and can choose the wrong order."], "structure": {"cell": {"a": 6.424}, "sites": [["Zr", "4a", 0, 0, 0], ["Co", "4c", 0.25, 0.25, 0.25], ["Ir", "4d", 0.75, 0.75, 0.75], ["In", "4b", 0.5, 0.5, 0.5]], "relaxed_in": "r²SCAN", "starting_structure": "a calculated one from the Open Quantum Materials Database"}, "values": {"filled_shells": {"Zr 4d": {"electrons_per_atom": 3.1, "centre_eV": -2.75, "lower_mark_eV": -5.5, "upper_mark_eV": -0.7}, "Co 3d": {"electrons_per_atom": 7.8, "centre_eV": -2.09, "lower_mark_eV": -3.6, "upper_mark_eV": -0.9}, "Ir 5d": {"electrons_per_atom": 8.0, "centre_eV": -2.86, "lower_mark_eV": -4.5, "upper_mark_eV": -1.4}, "In 5s": {"electrons_per_atom": 1.1, "centre_eV": -6.82, "lower_mark_eV": -8.4, "upper_mark_eV": -2.5}, "In 5p": {"electrons_per_atom": 2.5, "centre_eV": -3.4, "lower_mark_eV": -5.7, "upper_mark_eV": -0.8}}, "states_at_the_fermi_level_per_eV_per_atom": 0.31, "mean_states_per_eV_per_atom_in_ranges_from_the_fermi_level": {"−1.5 to 0 eV": 0.89, "−0.3 to 0 eV": 0.3, "0 to 0.3 eV": 0.31, "0 to 1.5 eV": 0.39}, "shares_at_the_fermi_level_percent": {"Zr 4d": 29, "Ir 5d": 22, "Co 3d": 20, "In 5p": 17, "In 5s": 2, "the rest": 10}, "states_at_the_fermi_level_per_eV_per_atom_of_its_element": {"Zr 4d": 0.36, "Co 3d": 0.25, "Ir 5d": 0.27, "In 5s": 0.022, "In 5p": 0.21}}, "ground_state": {"method": "r²SCAN", "program": "our DFT code", "energy_above_hull_meV_per_atom": 0, "magnetic_order": "antiferromagnetic"}, "notes_on_the_results": {"notes": ["Within 1.5 eV of the Fermi level the density of states, per eV and atom and averaged over about 0.1 eV, is highest (1.72) at −1.35 eV. Within 1.5 eV of the Fermi level it is lowest (0.081) at +0.95 eV."]}, "run_times": {"this_property": ["Our DFT code, r²SCAN single point with density of states (8 atoms, 384 k-points, 2,250-point k-mesh for the density of states, spin-polarised): 68 s on 16 vCPUs (AMD EPYC)."]}}